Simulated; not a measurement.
{"formula": "FeIrPt2", "space_group": "Cmmm", "property": "magnetic ground state among collinear orders", "method": {"name": "r²SCAN", "program": "dft", "known_error": "On metals of V to Ni other than oxides and halides in our tests, it told rightly whether a magnet has a net moment or is an antiferromagnet in 82 of 96, made strong magnets' net moments 14% too large on average, and gave moments to 13 of 22 that have no magnetic order. Its competing phases and elements may have used any of our builds. Put on one zero, their energies agreed within 0.13 meV per atom in nine of ten, but about one magnetic run in fifty ended in another state."}, "notes": ["The moments are spins alone, and a site's is that within a sphere whose radius is about 0.4 of its atom's shortest bond.", "The values with spin–orbit coupling rest on a further run, with no atom moved and the spins started along c. All the others leave it out.", "Moments that are too large can reverse the polarisation's sign, as they do in iron.", "r²SCAN puts the magnetic metals Cr, Fe and Co too low in energy beside many of their compounds, so one that has been made can seem unstable, most of all where that element is among its competing phases.", "In our tests r²SCAN made most magnetic metals' net moments too large, a few by over half. A weak moment can be several times too large, and even a large one may not be real."], "caution": "Some of these results are doubtful; see the notes after them.", "structure": {"cell": {"a": 5.424, "b": 7.797, "c": 2.725}, "sites": [["Fe", "2a", 0, 0, 0], ["Ir", "2b", 0.5, 0, 0], ["Pt", "4f", 0.25, 0.25, 0.5]], "relaxed_in": "r²SCAN", "starting_structure": "a calculated one from the Alexandria database"}, "values": {"magnetic_order": "ferromagnetic", "kind_of_order_is_decided_in_this_method": true, "net_moment_μB_per_formula_unit": 4.33, "magnetisation_T": 0.88, "site_moments_μB": {"Fe": 3.41, "Ir": 0.4, "Pt": 0.32}, "spin_polarisation_at_fermi_level_percent": -14, "with_spin_orbit": {"sizes_of_spin_moments_μB": {"Fe": 3.4, "Ir": 0.38, "Pt": 0.31}, "net_spin_moment_μB_per_formula_unit": 4.29}, "without_it_on_the_same_k_points": {"sizes_of_spin_moments_μB": {"Fe": 3.41, "Ir": 0.38, "Pt": 0.31}, "net_spin_moment_μB_per_formula_unit": 4.31}, "list_of_orders": [{"order": "parallel spins", "energy_meV_per_magnetic_atom": 0}, {"order": "spins opposed in none of the Fe–Fe pairs at 2.73 Å and half at 4.75 Å", "energy_meV_per_magnetic_atom": 1.9}, {"order": "spins opposed in none of the Fe–Fe pairs at 2.73 Å and 3/4 at 4.75 Å", "energy_meV_per_magnetic_atom": 7.9}, {"order": "spins opposed in none of the Fe–Fe pairs at 2.73 Å and all at 4.75 Å", "energy_meV_per_magnetic_atom": 17.2}, {"order": "spins opposed in all of the Fe–Fe pairs at 2.73 Å and half at 4.75 Å", "energy_meV_per_magnetic_atom": 135}]}, "ground_state": {"method": "r²SCAN", "program": "dft", "energy_above_hull_meV_per_atom": 70}, "notes_on_the_results": {"notes": ["By their coarse meshes of k-points, the list's energies can be several meV off.", "The polarisation is averaged over about 0.1 eV, and is negative since it favours the minority spin.", "This is the lowest state found from 12 collinear starts. The list's distances and energies, per Fe, are from rougher runs with fewer k-points, on the structure relaxed from parallel spins. With the two compared states relaxed and with the full k-points, the best other state lies 5.9 meV per Fe higher. The list leaves out further states, from +60 up."]}}